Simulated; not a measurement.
{"formula": "CsIO4", "space_group": "Pnma", "property": "refractive index and optical absorption", "method": {"name": "r²SCAN by independent particles, moved to HSE06's gap, without excitons, local fields, phonons or spin–orbit coupling", "program": "dft", "known_error": "In our tests on 54 crystals with direct gaps over 1.2 eV, it missed the refractive index measured below the gap by 3% on average, while Abbe numbers were about a quarter too high, and absorption near the edge was often only half the measured."}, "notes": ["If p, d or f levels of I form a band edge, spin–orbit coupling mixes them, which can brighten a weak or forbidden transition, though not one that parity forbids, and can shrink the spread between polarisations.", "The remaining notes are on the crystal's structure and ground state.", "The gap in r²SCAN is typically 20 to 30% too narrow, by our tests."], "values": {"refractive_index_at_long_wavelengths": 1.69, "electronic_permittivity": 2.86, "refractive_index_at_589_nm": 1.72, "birefringence_at_long_wavelengths": 0.002, "birefringence_at_589_nm": 0.003, "abbe_number": 35, "onset_of_direct_absorption_at_1_per_μm_eV": 5.07, "onset_above_band_gap_eV": 0.42, "onset_of_direct_absorption_at_10_per_μm_eV": 5.32, "direct_absorption_at_589_nm_per_μm": 0, "efficiency_of_an_ideal_solar_cell_0.5_μm_thick_by_direct_absorption_percent": 0.0}, "structure": {"cell": {"a": 5.821, "b": 6.063, "c": 14.426}, "sites": [["Cs", "4c", 0.0214, 0.25, 0.1298], ["I", "4c", 0.4592, 0.25, 0.8835], ["O", "4c", 0.1359, 0.25, 0.5162], ["O", "4c", 0.1646, 0.25, 0.9164], ["O", "8d", 0.0171, 0.0107, 0.6834]], "relaxed_in": "r²SCAN", "starting_structure": "a measured one from the Crystallography Open Database"}, "ground_state": {"method": "r²SCAN", "program": "dft", "energy_above_hull_meV_per_atom": 108, "magnetic_order": "none"}, "notes_on_the_results": {"notes": ["Every transition is moved up by 1.29 eV, which makes the least direct gap 4.65 eV, as in HSE06. That is also its band gap.", "The transition across r²SCAN's least direct gap, at Γ, is forbidden or nearly so: its Kane energy 2|p|²/m is under 0.01 eV. The first transition at that point whose mean Kane energy is 1 eV or more lies 0.51 eV higher.", "Direct absorption that is under 1 per μm, but can still matter in a thick piece, begins at the least direct gap of 4.65 eV.", "Some polarisation reaches 1 per μm at 5.03 eV, and at 5.11 eV all of them do, a spread of 0.08 eV. By axis, it is first reached at 5.11 eV along a, 5.03 eV along b and 5.09 eV along c.", "Up to 12 eV, the mean ε₂, smoothed, has peaks of 2.8 at 6.2 eV and 5.0 at 9.4 eV.", "The onsets share the error of HSE06's gap. In our tests on crystals other than halides to which it gave 4 to 6 eV, HSE06 missed 14 measured band gaps by 0.4 eV on average, nearly always too narrow, and 28 edges of absorption by as much, either way."]}, "run_times": {"this_property": ["HSE06 single point with band energies (24 atoms, 12 k-points, bands at 7 k-points): 44 s on 16 vCPUs (AMD EPYC).", "r²SCAN single point with independent-particle optics, 2 runs (24 atoms, 32 k-points): 34 s (1 k-point for the optics, 45 empty bands) and 17 min (97 empty bands) on 4 vCPUs (AMD EPYC).", "Together these used 82 vCPU-minutes."]}}